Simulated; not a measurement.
{"formula": "MgAlO(PO4)", "space_group": "P2_1/c", "property": "surface energy and band edges", "of": {"face": "(0 1 0)", "termination": "O, with O at 0.26 Å and AlO at 0.42 Å beneath it as cut"}, "method": {"name": "r²SCAN on a slab, with HSE06 for the band edges that are marked so", "program": "dft", "known_error": "In our tests on ten faces, ionisation energies were on average 0.4 eV off in HSE06 and 0.8 in r²SCAN, and up to 1.1 and 1.7 too low (MgO), and seven faces' affinities 0.3 and 0.4 eV off on average, and up to 0.9 and 1.2; the surface energy is untested."}, "notes": ["The cut parts groups that share a corner in the crystal, and leaves the bridging O on only one of them. Such a face may bond again in a way that wasn't found, and lie much lower.", "The band edges are the crystal's own, and leave out the face's states in the gap.", "The cut breaks 5.3 Al–O (1.75 Å) and 5.3 Mg–O (2.10 Å) bonds per nm², for the two new faces together.", "The slab is bare and stoichiometric. A learned potential (PET-OMat) chose its cut and starting positions, from which r²SCAN relaxed it, with its middle held. A reconstruction may have been missed.", "The remaining notes are on the crystal's structure and ground state.", "The gap in r²SCAN is typically 20 to 30% too narrow, by our tests."], "structure": {"cell": {"a": 7.125, "b": 10.326, "c": 5.262, "beta": 90.31}, "sites": [["Mg", "4e", 0.0204, 0.1426, 0.0928], ["Al", "4e", 0.3597, 0.1705, 0.6758], ["P", "4e", 0.2208, 0.5936, 0.913], ["O", "4e", 0.0896, 0.685, 0.0598], ["O", "4e", 0.1164, 0.5397, 0.6797], ["O", "4e", 0.2712, 0.2099, 0.9727], ["O", "4e", 0.2781, 0.0166, 0.5916], ["O", "4e", 0.3957, 0.6672, 0.828]], "relaxed_in": "r²SCAN", "starting_structure": "a calculated one from the Materials Project", "slab": {"atoms": 64, "thickness_A": 20.7, "surface_cell": {"a": 5.26, "b": 7.12, "gamma": 90.3}}}, "values": {"surface_energy_J_per_m2": 1.34, "ionisation_energy_eV": 8.45, "electron_affinity_eV": 2.63, "ionisation_energy_hse06_eV": 9.32, "electron_affinity_hse06_eV": 2.34, "gap_at_face_eV": 4.86, "filled_surface_states_above_valence_top_eV": 0.73, "empty_surface_states_below_conduction_bottom_eV": 0.23, "tensile_surface_stress_averaged_over_directions_N_per_m": 0.4, "outer_atoms_move_out_from_slab_middle_A": {"O": 0.05}}, "ground_state": {"method": "r²SCAN", "program": "dft", "energy_above_hull_meV_per_atom": 2, "magnetic_order": "none"}, "run_times": {"this_property": ["The learned potential PET-OMat, first guess at the structure, which DFT may not use (32 atoms): 12 s on 4 vCPUs (AMD EPYC).", "The learned potential PET-OMat, screening and relaxations of candidate slabs, 3 runs (at most 128 atoms): from 2.6 min (1 face) to 27 min (15 faces) on 16 vCPUs (AMD EPYC), summing to 43 min.", "r²SCAN relaxation in a fixed cell, 8 runs (cell with vacuum): from 16 s (32 atoms, 12 k-points, 5 steps) to 66 s (96 atoms, 8 k-points, 7 steps) on 16 vCPUs (AMD EPYC), summing to 5.5 min.", "r²SCAN single point, 10 runs (cell with vacuum): from 9 s (64 atoms, 3 k-points) to 37 s (96 atoms, 8 k-points) on 16 vCPUs (AMD EPYC), summing to 3.4 min.", "r²SCAN single point, 5 runs (32 atoms): from 14 s (6 k-points, cell with vacuum) to 31 s (12 k-points, cell with vacuum) on 4 vCPUs (AMD EPYC), summing to 94 s.", "r²SCAN single point with band energies, 4 runs (cell with vacuum): from 48 s (96 atoms, 8 k-points, bands at 22 k-points) to 56 s (96 atoms, 8 k-points, bands at 18 k-points) on 16 vCPUs (AMD EPYC), summing to 3.5 min.", "r²SCAN single point with band energies, 2 runs (32 atoms, bands at 1 k-point): 11 s (18 k-points) and 11 s (16 k-points) on 4 vCPUs (AMD EPYC).", "HSE06 single point with band energies (32 atoms, 18 k-points, bands at 1 k-point): 20 s on 16 vCPUs (AMD EPYC).", "HSE06 single point, 4 runs (cell with vacuum): from 20 s (32 atoms, 6 k-points) to 90 s (64 atoms, 6 k-points) on 16 vCPUs (AMD EPYC), summing to 4.2 min.", "Together these used 16 vCPU-hours.", "These runs were for 4 cuts of its faces together."]}}